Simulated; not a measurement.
{"formula": "Y2Te3", "space_group": "R-3m", "property": "point defect", "of": {"defect": "interstitial Li"}, "method": {"name": "HSE06 supercell at one k-point, with the atoms held where r²SCAN+rVV10 left them after a search in PBEsol, and corrected for its size", "program": "VASP 6.6.1, with our DFT code for the band gap and the permittivities, and pydefect 0.10.1 for the correction"}, "notes": ["Charges from +1 to −1 were calculated, in a supercell of 50 atoms whose images lie 11.5 Å apart. There, at one mean-value k-point, away from Γ, VASP relaxed eight defect structures with PBEsol, and then, with r²SCAN+rVV10, the best at each charge that the defect held. A relaxation stops, often at its first step in the second functional, once it is predicted to gain under 4 meV more in the first or 8 meV in the second, and that gain is counted. One that runs out of steps may have up to 50 meV left. The size correction (after Kumagai and Oba) uses a static permittivity of 7.7 to 17.2 by axis.", "Only its likeliest places were calculated, so a lower one may have been missed. Only the nearest neighbours are listed, so longer bonds may be left out.", "A shallow level's depth isn't the hybrid's own, since the model takes its mass and permittivity from the study in r²SCAN.", "The remaining notes are on the crystal's structure and ground state.", "The gap in r²SCAN+rVV10 is typically 20 to 30% too narrow, by our tests.", "With spin–orbit coupling a gap in r²SCAN+rVV10 is usually too narrow, so it needn't be nearer the real one than the gap without."], "caution": "Some of these results are doubtful; see the notes after them.", "structure": {"cell": {"a": 4.365, "c": 31.413}, "sites": [["Y", "6c", 0, 0, 0.3969], ["Te", "3a", 0, 0, 0], ["Te", "6c", 0, 0, 0.2196]], "relaxed_in": "r²SCAN+rVV10", "starting_structure": "a calculated one from the Alexandria database"}, "values": {"host_band_gap_eV": 1.51, "stable_charges": [1, 0], "transition_levels": [{"charges": "+1/0", "above_valence_band_eV": 1.47, "below_conduction_band_eV": 0.04, "kind": "shallow donor"}]}, "ground_state": {"method": "r²SCAN+rVV10", "program": "our DFT code", "energy_above_hull_meV_per_atom": 74, "magnetic_order": "none"}, "notes_on_the_results": {"notes": ["VASP then ran HSE06 on two of the defect's structures and on the perfect cell, with the atoms held. Those are the states that were stable in r²SCAN or might become so, and the hybrid hasn't tested any other charge. The valence-band top is the perfect cell's highest level, moved by r²SCAN's step from its k-point to the true top, and the gap of 1.5 eV is HSE06's by our DFT code. These values leave out spin–orbit coupling, which narrows the ground state's gap by 0.21 eV.", "As the Fermi level rises through the gap, the defect's charge goes from +1 to 0. (+1/0) is shallow: no deeper state of its electron was found, and a hydrogen-like model with a calculated band mass of 0.46 free-electron masses binds it by roughly 0.036 eV. No negative state was found to be stable in the gap.", "Counting from the valence-band top, the study from r²SCAN+rVV10's energies, in the same gap, has (+1/0) shallow, about 0.036 eV from the conduction-band bottom by a hydrogen-like model.", "At a charge of +1, it has 6 Te at 2.97 to 3.00 Å and 2 Y at 3.38 Å.", "In HSE06 some of the charge is in a band at a charge of 0, so that state is left out.", "These further numbers aren't settled. A state at a charge of 0 isn't counted, since some of the charge is in a band. If it is counted, then by HSE06's own states, at +1 and 0, (+1/0) lies 0.01 eV below the conduction-band bottom. The energy of so spread an electron depends on the cell. At its one k-point, the perfect crystal's lowest empty level lies 0.26 eV above the conduction-band bottom, and the electron gains up to 0.08 eV by exchange with itself.", "The remaining notes are on the crystal's structure and ground state.", "The crystal lies 74 meV per atom above another structure of this formula, one from the Materials Project in space group Fddd."], "on_the_method": {"known_error": "This sort of defect wasn't checked systematically, but donors' levels deeper than 0.1 eV were 0.3 eV from measured ones on average, and anion vacancies' 0.5 eV."}}, "run_times": {"this_property": ["Our DFT code, r²SCAN single point, 2 runs (5 atoms): 5 s (64 k-points) and 9 s (338 k-points) on 4 vCPUs (Intel Xeon).", "Our DFT code, r²SCAN single point with band energies, 4 runs (5 atoms): from 7 s (64 k-points, bands at 19 k-points) to 9 s (64 k-points, bands at 49 k-points) on 4 vCPUs (Intel Xeon), summing to 31 s.", "Our DFT code, HSE06 single point with band energies (5 atoms, 100 k-points, bands at 4 k-points): 80 s on 16 vCPUs (Intel Xeon).", "Our DFT code, r²SCAN DFPT Γ-point phonons, permittivity and Born charges with their ground state (5 atoms, 100 k-points, 500-point k-mesh for the density and further k-points of its own for the field's response): 71 s on 16 vCPUs (Intel Xeon).", "pydefect, finite-size charge corrections, 9 runs: 2 to 3 s each on 4 vCPUs (AMD EPYC), summing to 19 s.", "Its runs, timed or not, include those on the perfect crystal, and the semilocal search for the defect's structures."]}}